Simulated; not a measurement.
{"formula": "K2CrZr2S6", "space_group": "C2/m", "property": "altermagnetism and spin splitting", "method": {"name": "r²SCAN", "program": "dft", "known_error": "Its classing of a given order agreed with a second analysis for all 137 antiferromagnets in our tests, so it is as sure as the calculated order and structure."}, "notes": ["The remaining notes are on the crystal's structure and ground state.", "Without a U, r²SCAN can turn an insulating sulfide or selenide with moments into a metal, as r²SCAN did GaV₄S₈ in our tests, though most such metals had no gap in HSE06 either.", "r²SCAN can give a metal moments that are too large, or that the real one lacks, and can choose the wrong order.", "r²SCAN puts the magnetic metals Cr, Fe and Co too low in energy beside many of their compounds, so this crystal's energy above the hull may be too high."], "caution": "The crystal's structure or ground state is in some doubt; see the notes after the results.", "values": {"is_altermagnet": false, "largest_spin_moment_within_a_sphere_μB": 2.64}, "structure": {"cell": {"a": 6.332, "b": 10.906, "c": 7.842, "beta": 106.18}, "sites": [["K", "4g", 0, 0.171, 0], ["Cr", "2c", 0, 0, 0.5], ["Zr", "4h", 0, 0.3333, 0.5], ["S", "4i", 0.2518, 0, 0.3106], ["S", "8j", 0.2257, 0.1581, 0.6901]], "relaxed_in": "r²SCAN", "starting_structure": "a calculated one from the Alexandria database"}, "ground_state": {"method": "r²SCAN", "program": "dft", "energy_above_hull_meV_per_atom": 19, "magnetic_order": "antiferromagnetic", "kind_of_order_is_decided_in_this_method": false}, "notes_on_the_results": {"notes": ["In the calculated order, spins are parallel out to 6.33 Å, and opposed in all of the Cr–Cr pairs at 7.84 Å and in all at 8.60 Å. The real crystal's pattern can be another.", "It isn't an altermagnet, since a translation takes one spin's atoms to the other's, which makes the two spins' bands the same at every k-point. None of the orders that were searched is one.", "The remaining notes are on the crystal's structure and ground state.", "The magnetic order is undecided, since the lowest states are too close to rank with confidence.", "The ground state's Fermi level lies about 0.5 eV above a gap of about 1.4 eV, with 2 electrons between them for every 22 atoms."]}}